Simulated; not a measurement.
{"material": "amorphous Nd₀.₆Ca₀.₄O₁.₃ on monolayer MoS₂", "family": "amorphous insulators on monolayer channels", "design": {"channel": "MoS2", "host": "Nd", "guest": "Ca", "share": 0.4, "nitrogen": 0}, "what": "one cell of amorphous Nd₀.₆Ca₀.₄O₁.₃", "formula": "Ca17Nd26O56", "method": "Quenched from the melt with the learned potential PET-MAD, which also gave the vibrations, and relaxed with its cell in r²SCAN (our DFT code). The gap with vibrations is from one snapshot, so its difference from the gap at rest is noisy. A gap is at Γ. It passes over one filled level for every 20 anions, and up to as many empty ones that are spread over fewer than ten atoms. The optical permittivity is from r²SCAN in VASP.", "check_against_measurements": {"summary": "This method failed its check, against 20 barriers for holes by photoemission on MoS₂ and WS₂ of one or more layers. A change of insulator was 1.31 eV off (root mean square), where 0.5 was allowed and predicting no change gives 1.28. The values were 1.0 eV off, and the worst, one each of TiO₂ and ZnO, 2.5 eV. Three changes of channel on silica were 0.95 eV off, against 0.57. Six conduction edges by internal photoemission were from 0.4 eV too low to 1.4 eV too high. These figures are from before hydrogen was tethered to the anions in the melt. The channel's gap, which the barrier for electrons subtracts, is unchecked, as are the density, the permittivity and the bonds.", "properties": {}}, "known_limit": "Where our DFT code holds a lanthanide's 4f shell in the core, it uses pslibrary's PAW files with an added f projector. That projector was set by agreement with VASP, so a repeat in VASP isn't wholly independent.", "caveats": ["The learned potential treated Nd as La. DFT has Nd with its 4f shell in the core, so the edges leave out any 4f levels.", "By our own rule, a cell is partly crystallised if its cations' strongest Bragg peak is over half a perfect crystal's. Glassy ones have 0.15 to 0.4 of it, and some lie between.", "The hybrid's gaps of these glasses can miss those of real films by about 2 eV either way. Silica's is 9.9 eV against a measured 8.9 (Afanas'ev and Stesmans, 2000)."], "quench_ps": 13.8, "partly_crystallised": false, "density_g_cm3": 5.041, "optical_permittivity_zz": 3.684, "gap_ev": {"r2scan": 3.0, "hse06": 3.926, "dielectric_dependent_pbe0": 4.829, "dielectric_dependent_pbe0_with_vibrations": 4.434}, "cations": {"Ca": {"anions_around": 4.941, "median_bond_angstrom": 2.316}, "Nd": {"anions_around": 5.692, "median_bond_angstrom": 2.371}}, "largest_force_left_ev_angstrom": 0.026, "structure_from_learned_potential": {"lattice_angstrom": [[12.199, 0.0, 0.0], [0.0, 12.199, 0.0], [0.0, 0.0, 12.199]], "sites_fractional": [["Ca", 0.7151, 0.4151, 0.2032], ["Ca", 0.1965, 0.3827, 0.412], ["Ca", 0.9983, 0.4271, 0.1], ["Nd", 0.7782, 0.4692, 0.89], ["Nd", 0.9263, 0.5478, 0.6327], ["O", 0.6443, 0.8286, 0.3843], ["O", 0.464, 0.1466, 0.7924], ["Ca", 0.2487, 0.5157, 0.1759], ["O", 0.9093, 0.9226, 0.545], ["O", 0.8589, 0.7398, 0.2332], ["O", 0.273, 0.1844, 0.1857], ["O", 0.9056, 0.5675, 0.0035], ["O", 0.4712, 0.436, 0.8182], ["Ca", 0.8801, 0.1754, 0.8281], ["O", 0.2908, 0.1746, 0.5922], ["O", 0.0445, 0.1419, 0.7316], ["O", 0.2367, 0.0676, 0.9506], ["O", 0.4196, 0.8406, 0.8929], ["Nd", 0.439, 0.0206, 0.9635], ["O", 0.0599, 0.2714, 0.4974], ["Nd", 0.5555, 0.2781, 0.9408], ["O", 0.2001, 0.7008, 0.2072], ["Ca", 0.5438, 0.5471, 0.044], ["O", 0.1561, 0.9167, 0.7522], ["Nd", 0.9336, 0.3209, 0.3607], ["O", 0.2947, 0.9471, 0.3658], ["Nd", 0.929, 0.1156, 0.1506], ["Nd", 0.399, 0.3051, 0.6885], ["O", 0.5302, 0.0785, 0.3471], ["O", 0.8672, 0.6707, 0.4942], ["Nd", 0.2361, 0.5781, 0.6274], ["O", 0.0821, 0.4504, 0.268], ["O", 0.5785, 0.6065, 0.4874], ["Nd", 0.4883, 0.444, 0.4254], ["O", 0.7749, 0.117, 0.676], ["Nd", 0.0667, 0.6255, 0.8873], ["Nd", 0.9997, 0.6091, 0.3576], ["Nd", 0.0316, 0.7868, 0.1585], ["O", 0.3196, 0.4266, 0.5515], ["O", 0.0635, 0.9683, 0.1295], ["Nd", 0.9316, 0.1095, 0.545], ["O", 0.2123, 0.7534, 0.5622], ["O", 0.1128, 0.7868, 0.9829], ["Nd", 0.2275, 0.0921, 0.7523], ["Ca", 0.8105, 0.7941, 0.6239], ["Ca", 0.4338, 0.2725, 0.2036], ["Nd", 0.3862, 0.0665, 0.4669], ["O", 0.1526, 0.475, 0.0111], ["Nd", 0.3048, 0.7581, 0.0337], ["O", 0.5845, 0.3335, 0.3044], ["O", 0.3891, 0.9179, 0.1223], ["Ca", 0.8809, 0.9064, 0.3572], ["O", 0.6166, 0.9827, 0.871], ["O", 0.0854, 0.5244, 0.5032], ["O", 0.559, 0.1242, 0.0647], ["O", 0.6373, 0.8244, 0.6774], ["O", 0.3715, 0.5943, 0.0522], ["Nd", 0.2099, 0.2592, 0.0115], ["Nd", 0.239, 0.0113, 0.1955], ["Nd", 0.7333, 0.3107, 0.6395], ["O", 0.3928, 0.3438, 0.0343], ["O", 0.8458, 0.4929, 0.3301], ["O", 0.8935, 0.0478, 0.9643], ["O", 0.7177, 0.287, 0.8364], ["O", 0.0904, 0.5111, 0.7358], ["Ca", 0.3149, 0.4826, 0.9127], ["Nd", 0.3192, 0.8125, 0.7358], ["Ca", 0.6024, 0.7986, 0.8815], ["Nd", 0.5643, 0.5567, 0.7064], ["O", 0.0281, 0.253, 0.054], ["O", 0.7497, 0.0183, 0.2125], ["O", 0.4351, 0.946, 0.6077], ["Nd", 0.0922, 0.3229, 0.6782], ["O", 0.6486, 0.6175, 0.9002], ["O", 0.0463, 0.8086, 0.3499], ["O", 0.253, 0.6529, 0.828], ["O", 0.8306, 0.2721, 0.2117], ["O", 0.9394, 0.0909, 0.3524], ["Ca", 0.6933, 0.1749, 0.3215], ["Ca", 0.0671, 0.964, 0.9334], ["Ca", 0.2206, 0.7851, 0.3805], ["Nd", 0.5236, 0.7888, 0.5287], ["O", 0.2407, 0.296, 0.8118], ["O", 0.7979, 0.2457, 0.4722], ["O", 0.3452, 0.4159, 0.3037], ["O", 0.9115, 0.3511, 0.7179], ["O", 0.65, 0.5923, 0.1889], ["O", 0.4222, 0.6734, 0.6505], ["Ca", 0.7612, 0.6913, 0.0813], ["Ca", 0.7204, 0.0098, 0.0196], ["O", 0.9523, 0.7118, 0.7241], ["Ca", 0.0564, 0.8331, 0.6189], ["Nd", 0.6053, 0.0299, 0.7041], ["Nd", 0.7211, 0.6489, 0.3569], ["Nd", 0.5834, 0.9296, 0.2286], ["O", 0.6623, 0.4082, 0.0262], ["O", 0.555, 0.3766, 0.5981], ["O", 0.7464, 0.5096, 0.6976], ["O", 0.6543, 0.8405, 0.0579]]}, "structure_after_r2scan": {"lattice_angstrom": [[11.971, -0.111, 0.083], [-0.111, 12.477, 0.0], [0.083, 0.0, 11.751]], "sites_fractional": [["Ca", 0.7235, 0.4153, 0.2122], ["Ca", 0.208, 0.3378, 0.3591], ["Ca", 0.9904, 0.4049, 0.0989], ["Nd", 0.7648, 0.4732, 0.9019], ["Nd", 0.9237, 0.5556, 0.6248], ["O", 0.6439, 0.826, 0.3779], ["O", 0.4828, 0.1505, 0.7837], ["Ca", 0.2451, 0.5206, 0.1689], ["O", 0.911, 0.9277, 0.5765], ["O", 0.8723, 0.7378, 0.2364], ["O", 0.2533, 0.2229, 0.2033], ["O", 0.9021, 0.5505, 0.0089], ["O", 0.4712, 0.4245, 0.8107], ["Ca", 0.8981, 0.1782, 0.8553], ["O", 0.2973, 0.1644, 0.5865], ["O", 0.0347, 0.1644, 0.7135], ["O", 0.2408, 0.0787, 0.9466], ["O", 0.4036, 0.8435, 0.8959], ["Nd", 0.433, 0.0258, 0.9499], ["O", 0.0735, 0.2541, 0.4656], ["Nd", 0.5475, 0.2859, 0.9337], ["O", 0.1838, 0.6969, 0.2175], ["Ca", 0.5315, 0.539, 0.0646], ["O", 0.1587, 0.9228, 0.742], ["Nd", 0.9257, 0.3423, 0.3923], ["O", 0.2745, 0.9609, 0.3584], ["Nd", 0.9248, 0.114, 0.1622], ["Nd", 0.4004, 0.2988, 0.6788], ["O", 0.5329, 0.0658, 0.3537], ["O", 0.8601, 0.6997, 0.5093], ["Nd", 0.2326, 0.5745, 0.6251], ["O", 0.0809, 0.4452, 0.2654], ["O", 0.5814, 0.6007, 0.4907], ["Nd", 0.4907, 0.446, 0.4243], ["O", 0.7734, 0.1209, 0.6847], ["Nd", 0.0618, 0.6195, 0.8915], ["Nd", 0.0142, 0.6087, 0.3443], ["Nd", 0.0382, 0.8179, 0.1837], ["O", 0.3083, 0.4154, 0.5543], ["O", 0.0848, 0.9895, 0.1383], ["Nd", 0.9229, 0.1073, 0.5409], ["O", 0.2289, 0.7467, 0.5599], ["O", 0.1049, 0.7845, 0.9976], ["Nd", 0.2068, 0.1011, 0.7449], ["Ca", 0.8245, 0.7987, 0.67], ["Ca", 0.4339, 0.2898, 0.191], ["Nd", 0.3873, 0.0463, 0.4734], ["O", 0.153, 0.4631, 0.0053], ["Nd", 0.2973, 0.7694, 0.042], ["O", 0.5848, 0.3335, 0.308], ["O", 0.3953, 0.9224, 0.1261], ["Ca", 0.8734, 0.875, 0.3978], ["O", 0.6089, 0.9758, 0.8812], ["O", 0.0816, 0.5411, 0.5027], ["O", 0.4914, 0.1578, 0.0645], ["O", 0.6451, 0.8271, 0.6931], ["O", 0.3673, 0.6116, 0.0493], ["Nd", 0.207, 0.272, 0.9979], ["Nd", 0.2574, 0.0441, 0.1883], ["Nd", 0.7382, 0.3074, 0.6425], ["O", 0.3888, 0.3711, 0.0287], ["O", 0.848, 0.5067, 0.3545], ["O", 0.9108, 0.0314, 0.9679], ["O", 0.7424, 0.2952, 0.8453], ["O", 0.0807, 0.4987, 0.7354], ["Ca", 0.3183, 0.4961, 0.9047], ["Nd", 0.3129, 0.8104, 0.7311], ["Ca", 0.5828, 0.7885, 0.8888], ["Nd", 0.5677, 0.5445, 0.7025], ["O", 0.0166, 0.2436, 0.0163], ["O", 0.7309, 0.0452, 0.1771], ["O", 0.4415, 0.9305, 0.6095], ["Nd", 0.1013, 0.3303, 0.6434], ["O", 0.634, 0.6103, 0.9032], ["O", 0.0529, 0.8027, 0.3841], ["O", 0.2417, 0.6526, 0.8183], ["O", 0.8578, 0.2843, 0.2173], ["O", 0.9159, 0.0467, 0.349], ["Ca", 0.686, 0.1745, 0.3193], ["Ca", 0.0785, 0.9578, 0.938], ["Ca", 0.2336, 0.7902, 0.3791], ["Nd", 0.54, 0.7814, 0.5454], ["O", 0.2385, 0.2907, 0.7989], ["O", 0.7884, 0.2267, 0.468], ["O", 0.356, 0.4354, 0.2922], ["O", 0.9171, 0.3672, 0.6024], ["O", 0.6555, 0.5846, 0.2008], ["O", 0.4313, 0.6696, 0.6632], ["Ca", 0.768, 0.6825, 0.0865], ["Ca", 0.7419, 0.9771, 0.0041], ["O", 0.9649, 0.7045, 0.7437], ["Ca", 0.0617, 0.8242, 0.5987], ["Nd", 0.6122, 0.0251, 0.7057], ["Nd", 0.7258, 0.6516, 0.3669], ["Nd", 0.5845, 0.9289, 0.2254], ["O", 0.6486, 0.4028, 0.0405], ["O", 0.5609, 0.3725, 0.5924], ["O", 0.7527, 0.4997, 0.7063], ["O", 0.6621, 0.8257, 0.064]]}, "run_times": ["r²SCAN and HSE06 on the channel in our DFT code, 2 runs (3 to 12 atoms): 8 to 30 s each on 16 vCPUs (AMD EPYC, Intel Xeon).", "melt, quench and vibrations of the glass with PET-MAD, 6 runs (99 atoms): 1,667 to 2,069 s each on 4 vCPUs (AMD EPYC).", "r²SCAN relaxation of the glass in our DFT code, 6 runs (99 atoms): 126 to 979 s each on 16 vCPUs (AMD EPYC, Intel Xeon).", "levels of the glass in our DFT code, once with HSE06 and twice with dielectric-dependent PBE0, 6 runs (99 atoms): 242 to 639 s each on 16 vCPUs (AMD EPYC, Intel Xeon).", "melt and quench of the film with PET-MAD, 16 runs (120 atoms): 1,311 to 1,998 s each on 4 vCPUs (AMD EPYC).", "relaxation of the sheet on the film with PET-MAD and D3, 16 runs (156 atoms): 335 to 581 s each on 4 vCPUs (AMD EPYC).", "r²SCAN+rVV10 relaxation of the stack in our DFT code, 16 runs (156 atoms): 84 to 249 s each on 16 vCPUs (AMD EPYC, Intel Xeon)."]}